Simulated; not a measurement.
{"formula": "Y2ZnRhO6", "space_group": "P2_1/c", "property": "band gap", "method": {"name": "HSE06, without phonons or spin–orbit coupling", "program": "dft", "known_error": "In our one test on a magnet of a 4d or 5d metal HSE06's gap was about 2 eV wider than the measured one, and in 44 magnetic insulators of 3d metals it missed by 0.7 eV on average."}, "notes": ["Whether the gap is direct is judged in the zone of the magnetic cell, which is twice as large as the crystal's primitive cell and folds its bands.", "An atomic sphere holds only a third to three quarters of a 4d or 5d ion's spin.", "The remaining notes are on the crystal's structure and ground state.", "r²SCAN can choose the wrong magnetic order, or give one to a crystal that really has none."], "caution": "Some of these results are doubtful; see the notes after them.", "values": {"band_gap_eV": 1.59, "gap_type": "direct", "least_direct_gap_eV": 1.59, "sizes_of_the_largest_moments_within_atomic_spheres_μB": {"Rh": 0.58}}, "structure": {"cell": {"a": 5.297, "b": 5.68, "c": 9.204, "beta": 124.44}, "sites": [["Y", "4e", 0.2215, 0.0775, 0.747], ["Zn", "2a", 0, 0, 0], ["Rh", "2d", 0.5, 0, 0.5], ["O", "4e", 0.1266, 0.1917, 0.44], ["O", "4e", 0.2603, 0.7022, 0.4373], ["O", "4e", 0.3765, 0.0428, 0.2546]], "relaxed_in": "r²SCAN", "starting_structure": "a guess, made by putting other elements into another crystal's structure, and relaxing or resizing it with learned potentials"}, "ground_state": {"method": "r²SCAN", "program": "dft", "energy_above_hull_meV_per_atom": 39, "band_gap_eV": 0.29, "magnetic_order": "antiferromagnetic"}, "notes_on_the_results": {"notes": ["HSE06 can hold up moments and open a false gap in a compound of a 4d or 5d metal that is really a metal, as many ruthenates and molybdates are.", "The remaining notes are on the crystal's structure and ground state.", "The ground state leaves out spin–orbit coupling, which is strong on Rh, and can change or remove the moments, and with them the order and any gap."]}, "run_times": {"this_property": ["HSE06 single point with band energies, 2 runs (40 atoms, 18 k-points, spin-polarised): 1.7 min (bands at 5 k-points) and 3.4 min (bands at 9 k-points) on 32 vCPUs."]}}